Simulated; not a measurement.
{"formula": "Pt2Sc2O7", "space_group": "Fd-3m", "property": "Seebeck coefficient against doping and temperature", "of": {"carriers": "holes"}, "method": {"name": "Boltzmann equation at a constant relaxation time, on r²SCAN's bands with spin–orbit coupling", "program": "The DFT code and BoltzTraP2 26.3.1", "known_error": "In our only tests with gaps over 1 eV in r²SCAN, on three oxides and TiCoSb, whose gaps reach 2.2 eV, it fell short of all 14 measured coefficients, typically by a third."}, "notes": ["BoltzTraP2 interpolated the bands from 42 k-points that symmetry leaves distinct, and misses further points near the edges by about 1 meV.", "Each mass is that of one parabolic band with as many holes and the same conductivity or Seebeck coefficient.", "While one sign of carrier conducts, the coefficient depends on how the relaxation time changes with energy, and not on its length. The second set of values has scattering in proportion to the density of states, which in doped crystals missed measurements by more, nearly always falling short, and sometimes had the wrong sign.", "Doping only moves the Fermi level in the static crystal's bands, which is crude at 10²¹ per cm³. Phonon drag and polarons are left out, and whether the crystal can be so doped or so heated isn't calculated.", "The remaining notes are on the crystal's structure and ground state.", "In our tests on compounds of Rh, Ir, Pd, Pt or Au with oxygen or a halogen, the gap in r²SCAN was typically 30 to 50% narrower than HSE06's, which may itself be too wide."], "caution": "Some of these results are doubtful; see the notes after them.", "values": {"net_doping_per_cm3": [1e+18, 1e+19, 1e+20, 1e+21], "seebeck_coefficient_microvolt_per_K": {"300 K": [751, 553, 355, 164], "600 K": [811, 613, 414, 216], "900 K": [837, 639, 440, 241]}, "seebeck_coefficient_with_scattering_by_density_of_states_microvolt_per_K": {"300 K": [707, 509, 312, 128], "600 K": [796, 598, 400, 209], "900 K": [839, 641, 443, 247]}, "conductivity_over_relaxation_time_1e18_per_ohm_m_s": {"300 K": [0.0078, 0.078, 0.77, 7.0], "600 K": [0.0056, 0.056, 0.56, 5.3], "900 K": [0.0045, 0.045, 0.45, 4.3]}, "fermi_level_below_the_valence_band_top_eV": {"300 K": [-0.17, -0.11, -0.05, 0.02], "600 K": [-0.39, -0.27, -0.15, -0.03], "900 K": [-0.63, -0.45, -0.27, -0.08]}, "conductivity_mass_in_electron_masses": {"300 K": [3.6, 3.6, 3.7, 4.0], "600 K": [5.0, 5.0, 5.0, 5.4], "900 K": [6.3, 6.3, 6.3, 6.6]}, "seebeck_mass_in_electron_masses": {"300 K": [7.4, 7.4, 7.3, 7.0], "600 K": [5.9, 5.9, 5.8, 5.5], "900 K": [4.8, 4.8, 4.8, 4.5]}, "highest_power_factor_over_relaxation_time_1e10_W_per_m_K2_s": {"300 K": 19, "600 K": 25, "900 K": 25}, "doping_at_that_power_factor_per_cm3": {"300 K": 9e+20, "600 K": 1e+21, "900 K": 1e+21}, "seebeck_coefficient_at_that_power_factor_microvolt_per_K": {"300 K": 176, "600 K": 216, "900 K": 241}, "gap_of_these_bands_eV": 2.12}, "structure": {"origin_choice": 2, "cell": {"a": 9.86}, "sites": [["Pt", "16c", 0, 0, 0], ["Sc", "16d", 0.5, 0.5, 0.5], ["O", "8b", 0.375, 0.375, 0.375], ["O", "48f", 0.3486, 0.125, 0.125]], "relaxed_in": "r²SCAN", "starting_structure": "a calculated one from the Materials Project"}, "ground_state": {"method": "r²SCAN", "program": "dft", "energy_above_hull_meV_per_atom": 0, "magnetic_order": "none"}, "notes_on_the_results": {"notes": ["The bands have a gap of 2.12 eV, against a gap of 2.18 eV without spin–orbit coupling.", "Within 0.3 eV of their top, the valence bands have maxima at X (3 valleys, shared by 2 bands). Valleys with a barrier of under 15 meV between them count as one.", "The highest power factor is sought among the dopings of 10¹⁷ to 10²¹ per cm³ that give the coefficient the carriers' own sign, and leave the Fermi level within 0.5 eV of the gap. At 600 and 900 K it is still rising at one of those limits."]}, "run_times": {"this_property": ["r²SCAN+SOC single point with band energies, 2 runs (22 atoms, 4×4×4 k-mesh): 17 s (bands at 16 k-points) and 42 s (bands at 66 k-points) on 16 vCPUs.", "BoltzTraP2, band interpolation and Boltzmann transport (22 atoms, 15 bands, 42 irreducible k-points): 6 s on 4 vCPUs (Intel Xeon).", "BoltzTraP2, band interpolation and search for valleys (22 atoms, 15 bands, 42 irreducible k-points): 3 s on 4 vCPUs (Intel Xeon).", "Together these used 16 vCPU-minutes."]}}